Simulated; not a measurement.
{"formula": "Sr2Ru3O8", "space_group": "C2/m", "property": "refractive index and optical absorption", "method": {"name": "r²SCAN by independent particles, moved to HSE06's gap, without excitons, local fields, phonons or spin–orbit coupling", "program": "dft", "known_error": "We have no test on magnets, and in our tests on 54 other crystals with direct gaps over 1.2 eV, it missed the refractive index measured below the gap by 3% on average."}, "notes": ["The onsets share the error of HSE06's gap. In our one test on a magnet of a 4d or 5d metal HSE06's gap was about 2 eV wider than the measured one, and in 44 magnetic insulators of 3d metals it missed by 0.7 eV on average.", "The remaining notes are on the crystal's structure and ground state.", "r²SCAN can choose the wrong magnetic order, or give one to a crystal that really has none."], "caution": "Some of these results are doubtful; see the notes after them.", "values": {"refractive_index_at_long_wavelengths": 2.4, "electronic_permittivity": 5.83, "refractive_index_at_589_nm": 2.96, "refractive_index_at_589_nm_by_polarisation": {"perpendicular to the bc plane": 2.24, "at 3° from c": 2.99, "at 3° from b": 3.65}, "birefringence_at_long_wavelengths": 0.523, "birefringence_at_589_nm": 1.411, "abbe_number": null, "onset_of_direct_absorption_at_1_per_μm_eV": 1.98, "onset_above_band_gap_eV": 0.09, "onset_of_direct_absorption_at_10_per_μm_eV": 2.69, "direct_absorption_at_589_nm_per_μm": 6.0, "efficiency_of_an_ideal_solar_cell_0.5_μm_thick_by_direct_absorption_percent": 22.1}, "structure": {"cell": {"a": 11.507, "b": 6.346, "c": 5.272, "beta": 110.88}, "sites": [["Sr", "4i", 0.2804, 0, 0.8296], ["Ru", "2a", 0, 0, 0], ["Ru", "4h", 0, 0.2569, 0.5], ["O", "4i", 0.0929, 0, 0.4059], ["O", "4i", 0.3993, 0, 0.5289], ["O", "8j", 0.0982, 0.2154, 0.8869]], "relaxed_in": "r²SCAN", "starting_structure": "a calculated one, made by putting other elements into a structure from the Materials Project or the Crystallography Open Database and relaxing it with the learned potential PET-OMat"}, "ground_state": {"method": "r²SCAN", "program": "dft", "energy_above_hull_meV_per_atom": 39, "magnetic_order": "antiferromagnetic"}, "notes_on_the_results": {"notes": ["Every transition is moved up by 1.40 eV, which makes the least direct gap 1.94 eV, as in HSE06. The band gap in HSE06 is 1.90 eV, and without phonons nothing is absorbed between the two.", "The transition across r²SCAN's least direct gap is forbidden or nearly so: its Kane energy 2|p|²/m is under 0.01 eV. No transition at that point up to 3.0 eV higher has a mean Kane energy of 1 eV.", "Some polarisation reaches 1 per μm at 1.96 eV, and at 2.08 eV all of them do, a spread of 0.12 eV.", "Up to 9 eV, the mean ε₂, smoothed, has peaks of 2.2 at 2.2 eV, 5.7 at 3.2 eV, 4.7 at 5.2 eV and 6.9 at 8.1 eV.", "Light of 589 nm lies above the direct gap, so the index there is the real part of a complex one, which we haven't tested and which can change fast with the wavelength. The mean index rises by 0.0640 from 656 to 486 nm, for an Abbe number of 30.5, which doesn't count, since the crystal absorbs at or near those wavelengths.", "The mean indices, the absorption, its onsets and the efficiency are from n and k averaged over the three principal polarisations, whose permittivities are the eigenvalues of the complex tensor. The electronic permittivity is the mean of those eigenvalues in the static limit, and so needn't be the mean index squared. At 589 nm the three polarisations have indices of 2.24, 2.99 and 3.65, and coefficients 4πk/λ of 1.3, 3.0 and 14 per μm. The onsets that are given for single polarisations are for linear ones, which needn't be these. Where the polarisations differ much, a real film or powder can be far from their mean, depending on its grains' size and orientation.", "Sunlight (AM1.5G) offers 17.1 mA/cm² above the band gap of 1.90 eV, of which a film 500 nm thick on a mirror, with no reflection at its front, absorbs 15.1. With only the radiative loss of a perfect absorber with that gap, a film's efficiency would be 22.1%. That is as uncertain as the absorption near the edge.", "The shift exceeds the gap that it corrects, so the strength of the absorption near the edge is uncertain. Where that absorption is strong, the index is uncertain too, even at long wavelengths. In a magnet one shift for all transitions is crude, and those within an ion's own shell, which colour many such crystals, are missing.", "HSE06 can hold up moments and open a false gap in a compound of a 4d or 5d metal that is really a metal, as many ruthenates and molybdates are.", "The remaining notes are on the crystal's structure and ground state.", "Without a U, the gap in r²SCAN of a compound with moments on an open d shell can be several times too narrow.", "The ground state leaves out spin–orbit coupling, which is strong on Ru, and can change or remove the moments, and with them the order and any gap."]}, "run_times": {"this_property": ["HSE06 single point with band energies (26 atoms, 24 k-points, bands at 6 k-points, spin-polarised): 6.4 min on 16 vCPUs (AMD EPYC).", "r²SCAN single point with independent-particle optics, 2 runs (26 atoms, 120 k-points, spin-polarised): 61 s (1 k-point for the optics, 84 empty bands) and 45 min (128 empty bands) on 16 vCPUs (AMD EPYC).", "Together these used 14 vCPU-hours."]}}